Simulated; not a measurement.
{"formula": "Pd8ZnSe2", "space_group": "Cm", "property": "orbital make-up of the electronic states", "method": {"name": "r²SCAN, with Löwdin's projections of the states", "program": "our DFT code", "known_error": "In our tests on 61 crystals, our DFT code and VASP agreed within 0.05 eV on a centre and 1 point on a share nine times in ten, but another choice of orbitals often changes a share by 10 to 60% of itself, and typically moves a centre by 0.1 eV, or by 0.3 for an early metal's d and 0.7 for a metal's p."}, "notes": ["Our DFT code projects the states on free atoms' orbitals, made orthogonal by Löwdin's method, and our own script averages over energy, so counts and shares are approximate.", "A shell's centre is the mean energy of the middle 80% of its filled states, over all its element's atoms, and its marks are the means around their 10% and 90% points. Its count includes its share of the bonds, so a formally empty shell has one too.", "In our tests against measurement (in arXiv:1505.05245 and arXiv:2007.11150), r²SCAN put the d states of Zn and Cd 1.6 to 3.2 eV too high.", "Energies are from the Fermi level, and states are counted down to −12 eV, or −17 for Zn 3d and Se 4p. A shell may have gaps between its marks, so its centre is a mean and needn't be a level. Weight in a distant band can pull a mark far out, and the centre too.", "Densities of states are of both spins, and are converged to about 5%, except beside narrow peaks and in dips. Those at the Fermi level are averaged over about 0.1 eV, so beside a steep edge they take in its tail.", "The rest of the states lies in shells that aren't named, such as most elements' outer s, or in no orbital, as between the atoms. Most metals' empty p shells aren't projected on, so their neighbours' counts and shares take in part of that weight.", "These states are calculated without spin–orbit coupling, which would split Se 4p."], "structure": {"cell": {"a": 7.112, "b": 12.616, "c": 4.689, "beta": 125.09}, "sites": [["Pd", "2a", 0, 0, 0], ["Pd", "2a", 0.244, 0, 0.7281], ["Pd", "4b", 0.1144, 0.3865, 0.7743], ["Pd", "4b", 0.3936, 0.1961, 0.0682], ["Pd", "4b", 0.4034, 0.3367, 0.5446], ["Zn", "2a", 0.6372, 0, 0.3049], ["Se", "4b", 0.1928, 0.1613, 0.3738]], "relaxed_in": "r²SCAN", "starting_structure": "a calculated one from the Alexandria database"}, "values": {"filled_shells": {"Pd 4d": {"electrons_per_atom": 9.3, "centre_eV": -2.66, "lower_mark_eV": -4.8, "upper_mark_eV": -0.9}, "Zn 3d": {"electrons_per_atom": 10.0, "centre_eV": -6.89, "lower_mark_eV": -7.0, "upper_mark_eV": -6.3}, "Se 4p": {"electrons_per_atom": 4.2, "centre_eV": -5.65, "lower_mark_eV": -7.1, "upper_mark_eV": -1.2}}, "states_at_the_fermi_level_per_eV_per_atom": 0.45, "mean_states_per_eV_per_atom_in_ranges_from_the_fermi_level": {"−1.5 to 0 eV": 1.18, "−0.3 to 0 eV": 0.56, "0 to 0.3 eV": 0.41, "0 to 1.5 eV": 0.36}, "shares_at_the_fermi_level_percent": {"Pd 4d": 63, "Se 4p": 18, "the rest": 19}, "states_at_the_fermi_level_per_eV_per_atom_of_its_element": {"Pd 4d": 0.39, "Zn 3d": 0.006, "Se 4p": 0.45}}, "ground_state": {"method": "r²SCAN", "program": "our DFT code", "energy_above_hull_meV_per_atom": 67, "magnetic_order": "none"}, "notes_on_the_results": {"notes": ["Within 1.5 eV of the Fermi level the density of states, per eV and atom and averaged over about 0.1 eV, is highest (1.93) at −1.25 eV. Within 1.5 eV of the Fermi level it is lowest (0.19) at the upper end of that range."]}, "run_times": {"this_property": ["Our DFT code, r²SCAN single point with density of states (11 atoms, 8×8×8 k-mesh, 15×15×15 k-mesh for the density of states): 1.8 min on 16 vCPUs (AMD EPYC)."]}}